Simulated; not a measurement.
{"series": "Exchange of H in SiH3Me with a co-reactant, in the gas", "what_changes": "the co-reactant", "about": "These values are gathered from the members' own records, and the series may have further members that aren't given here. A pair of members is compared in the methods that have both. The methods disagree on it if two put it in opposite orders, each by more than any stated margin, and it's otherwise too close to tell if one is within that margin. Signs are counted likewise. A percentage is null where the mean size is within the margin. Agreement between methods doesn't show that they're right.", "quantities": [{"quantity": "the reaction's enthalpy at 298 K, in kJ/mol", "methods_and_checks": ["Single points, in Gaussian bases, on PBE0-D3(BJ) structures, with shared vibrational and spin–orbit terms. CCSD(T) is in a triple-zeta basis, with MP2's correction to quadruple zeta. A member may never have been made. The check that follows covers only the members that are marked as within it. On 30 measured exchange enthalpies (nearly all the mean, per ligand, of replacing all of a centre's halides, methyls or hydrides with HF or water), ωB97M-V is off by a mean of 5 kJ/mol (11%), and passes the marks that were set beforehand."], "members": [{"member": "HF, which leaves F on the centre and gives H–H", "note": "It's within the check.", "ωB97M-V": -123.5, "PBE0-D3(BJ)": -113.2, "r²SCAN-D4": -128.2, "ωB97M(2)": -122.1, "CCSD(T)": -123.8}, {"member": "NH3, which leaves NH2 on the centre and gives H–H", "note": "It's within the check.", "ωB97M-V": -37.4, "PBE0-D3(BJ)": -32.4, "r²SCAN-D4": -39.0, "ωB97M(2)": -36.3, "CCSD(T)": -37.6}, {"member": "H2O, which leaves OH on the centre and gives H–H", "note": "It's within the check.", "ωB97M-V": -79.7, "PBE0-D3(BJ)": -71.8, "r²SCAN-D4": -83.6, "ωB97M(2)": -78.8, "CCSD(T)": -80.3}], "agreement": {"margin": 4.0, "all methods": {"on_each_member's_sign": {"agree": 3, "disagree": 0}, "on_each_pair's_order": {"agree": 3, "disagree": 0}}, "PBE0-D3(BJ) against ωB97M-V": {"on_each_member's_sign": {"agree": 3, "disagree": 0}, "on_each_pair's_order": {"agree": 3, "disagree": 0}, "mean_difference": 7.73, "mean_absolute_difference_as_percent_of_the_mean_size": 9.6, "mean_absolute_difference_in_changes_between_members_as_percent_of_their_mean_size": 6.2}, "r²SCAN-D4 against ωB97M-V": {"on_each_member's_sign": {"agree": 3, "disagree": 0}, "on_each_pair's_order": {"agree": 3, "disagree": 0}, "mean_difference": -3.4, "mean_absolute_difference_as_percent_of_the_mean_size": 4.2, "mean_absolute_difference_in_changes_between_members_as_percent_of_their_mean_size": 3.6}, "ωB97M(2) against ωB97M-V": {"on_each_member's_sign": {"agree": 3, "disagree": 0}, "on_each_pair's_order": {"agree": 3, "disagree": 0}, "mean_difference": 1.13, "mean_absolute_difference_as_percent_of_the_mean_size": 1.4, "mean_absolute_difference_in_changes_between_members_as_percent_of_their_mean_size": 0.6}, "CCSD(T) against ωB97M-V": {"on_each_member's_sign": {"agree": 3, "disagree": 0}, "on_each_pair's_order": {"agree": 3, "disagree": 0}, "mean_difference": -0.367, "mean_absolute_difference_as_percent_of_the_mean_size": 0.5, "mean_absolute_difference_in_changes_between_members_as_percent_of_their_mean_size": 0.5}}}, {"quantity": "the saddle point's enthalpy over the separate reactants at 298 K, in kJ/mol", "methods_and_checks": ["Single points, in Gaussian bases, on PBE0-D3(BJ) structures, with shared vibrational and spin–orbit terms. CCSD(T) is in a triple-zeta basis, with MP2's correction to quadruple zeta. A member may never have been made. The check that follows covers only the members that are marked as within it. A check on 9 measured activation energies (of β-hydride elimination from alkyls of B, Al and Ga, and of the decay of SiH4, Si2H6 and GeH4) missed its marks, as only 5 gave a saddle in PBE0. With ωB97M-V added for such saddles, 9 of the same cases give one, and ωB97M-V is off by a mean of 10 kJ/mol (6.3%), and most on Si2H6, whose saddle lies under its products. Its changes between like molecules are 83% off, and too few are clear for a verdict. Any complex of the two reactants isn't calculated here. Where a Lewis acid meets a base such as NH3 or H2O, the barrier from their complex can be higher by 100 kJ/mol or more."], "members": [{"member": "HF, which leaves F on the centre and gives H–H", "ωB97M-V": 119.5, "PBE0-D3(BJ)": 114.6, "r²SCAN-D4": 103.4, "ωB97M(2)": 127.1, "CCSD(T)": 132.9}, {"member": "NH3, which leaves NH2 on the centre and gives H–H", "ωB97M-V": 168.2, "PBE0-D3(BJ)": 153.6, "r²SCAN-D4": 153.1, "ωB97M(2)": 175.3, "CCSD(T)": 177.5}, {"member": "H2O, which leaves OH on the centre and gives H–H", "ωB97M-V": 148.5, "PBE0-D3(BJ)": 139.8, "r²SCAN-D4": 134.2, "ωB97M(2)": 156.0, "CCSD(T)": 159.1}], "agreement": {"margin": 4.0, "all methods": {"on_each_member's_sign": {"agree": 3, "disagree": 0}, "on_each_pair's_order": {"agree": 3, "disagree": 0}}, "PBE0-D3(BJ) against ωB97M-V": {"on_each_member's_sign": {"agree": 3, "disagree": 0}, "on_each_pair's_order": {"agree": 3, "disagree": 0}, "mean_difference": -9.4, "mean_absolute_difference_as_percent_of_the_mean_size": 6.5, "mean_absolute_difference_in_changes_between_members_as_percent_of_their_mean_size": 19.9}, "r²SCAN-D4 against ωB97M-V": {"on_each_member's_sign": {"agree": 3, "disagree": 0}, "on_each_pair's_order": {"agree": 3, "disagree": 0}, "mean_difference": -15.2, "mean_absolute_difference_as_percent_of_the_mean_size": 10.4, "mean_absolute_difference_in_changes_between_members_as_percent_of_their_mean_size": 3.7}, "ωB97M(2) against ωB97M-V": {"on_each_member's_sign": {"agree": 3, "disagree": 0}, "on_each_pair's_order": {"agree": 3, "disagree": 0}, "mean_difference": 7.4, "mean_absolute_difference_as_percent_of_the_mean_size": 5.1, "mean_absolute_difference_in_changes_between_members_as_percent_of_their_mean_size": 1.0}, "CCSD(T) against ωB97M-V": {"on_each_member's_sign": {"agree": 3, "disagree": 0}, "on_each_pair's_order": {"agree": 3, "disagree": 0}, "mean_difference": 11.1, "mean_absolute_difference_as_percent_of_the_mean_size": 7.6, "mean_absolute_difference_in_changes_between_members_as_percent_of_their_mean_size": 8.4}}}]}